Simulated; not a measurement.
{"formula": "Na2PuSe3", "space_group": "C2/m", "property": "orbital make-up of the electronic states", "method": {"name": "r²SCAN+rVV10, with Löwdin's projections of the states", "program": "our DFT code", "known_error": "In our tests on 61 crystals, our DFT code and VASP agreed within 0.05 eV on a centre and 1 point on a share nine times in ten, but another choice of orbitals often changes a share by 10 to 60% of itself, and typically moves a centre by 0.1 eV, or by 0.3 for an early metal's d and 0.7 for a metal's p."}, "notes": ["Our DFT code projects the states on free atoms' orbitals, made orthogonal by Löwdin's method, and our own script averages over energy, so counts and shares are approximate.", "A shell's centre is the mean energy of the middle 80% of its filled states, over all its element's atoms, and its marks are the means around their 10% and 90% points. Its count includes its share of the bonds, so a formally empty shell has one too.", "Energies are from the valence-band top, and states are counted down to −12 eV, or −17 for Pu 6d and Se 4p. A shell may have gaps between its marks, so its centre is a mean and needn't be a level. Weight in a distant band can pull a mark far out, and the centre too.", "In reality the 5f states of Pu are much changed by spin–orbit coupling and by correlation, which are left out, so their figures are only a rough guide.", "The shares of the highest filled and the lowest empty state are means over any states that are degenerate with them. Those within 0.3 eV can differ, since a flatter band nearby can outweigh that state.", "The rest of the states lies in shells that aren't named, such as most elements' outer s, or in no orbital, as between the atoms. Most metals' empty p shells aren't projected on, so their neighbours' counts and shares take in part of that weight.", "The d shell of Pu is wide enough to take in part of the neighbours' states, so its weight in the filled states can be too high.", "These states are calculated without spin–orbit coupling, which would split Se 4p.", "The remaining notes are on the crystal's structure and ground state.", "A partly filled 5f shell has several states in r²SCAN, and a calculation can end in one that is up to 0.1 eV per atom above the lowest, with another gap and another ranking of the magnetic orders.", "r²SCAN puts the filled 5f levels of plutonium too high and the empty ones too low, so the real gap may be much wider than r²SCAN's.", "With spin–orbit coupling a gap in r²SCAN+rVV10 is usually too narrow, so it needn't be nearer the real one than the gap without.", "r²SCAN+rVV10 can choose the wrong magnetic order, or give one to a crystal that really has none."], "caution": "The crystal's structure or ground state is in some doubt; see the notes after the results.", "values": {"filled_shells": {"Pu 6d": {"electrons_per_atom": 2.4, "centre_eV": null, "lower_mark_eV": null, "upper_mark_eV": -1.2}, "Pu 5f": {"electrons_per_atom": 5.1, "centre_eV": -1.28, "lower_mark_eV": -2.0, "upper_mark_eV": -0.3}, "Se 4p": {"electrons_per_atom": 4.7, "centre_eV": -1.63, "lower_mark_eV": -2.9, "upper_mark_eV": -0.6}}, "shares_within_0.3_eV_of_the_valence_band_top_percent": {"Pu 5f": 50, "Se 4p": 47, "Pu 6d": 1, "the rest": 2}, "shares_within_0.3_eV_of_the_conduction_band_bottom_percent": {"Pu 5f": 86, "Se 4p": 10, "Pu 6d": 2, "the rest": 2}, "shares_of_the_highest_filled_state_percent": {"Se 4p": 65, "Pu 5f": 33, "the rest": 3}, "shares_of_the_lowest_empty_state_percent": {"Pu 5f": 97, "Se 4p": 3, "the rest": 1}}, "structure": {"cell": {"a": 7.183, "b": 12.602, "c": 7.195, "beta": 109.87}, "sites": [["Na", "2a", 0, 0, 0], ["Na", "2d", 0, 0.5, 0.5], ["Na", "4g", 0, 0.3403, 0], ["Pu", "4h", 0, 0.167, 0.5], ["Se", "4i", 0.226, 0, 0.7333], ["Se", "8j", 0.2461, 0.1767, 0.2671]], "relaxed_in": "r²SCAN+rVV10", "starting_structure": "a calculated one from the Alexandria database"}, "ground_state": {"method": "r²SCAN+rVV10", "program": "our DFT code", "energy_above_hull_meV_per_atom": 0, "magnetic_order": "antiferromagnetic", "kind_of_order_is_decided_in_this_method": false}, "notes_on_the_results": {"notes": ["Part of Pu 6d lies far down, among the s bands, which pull its lower mark down to −11.8 eV, and can pull its centre too, which comes out at −3.78 eV, so neither is given as a value.", "The remaining notes are on the crystal's structure and ground state.", "The ground state's moments on plutonium are the spins alone, without the orbital moments that spin–orbit coupling brings. The real moments on plutonium, and their order, may be quite different, or they may vanish.", "The magnetic order is undecided, since the lowest states are too close to rank with confidence.", "The gap depends on the order: in r²SCAN+rVV10 and on the same k-points, another state, with a net moment of 4.0 μB per formula unit, has a gap that is 0.08 eV narrower.", "The ground state's band edges weren't searched for again with spin–orbit coupling, so its gap with that may be too wide."]}, "run_times": {"this_property": ["Our DFT code, r²SCAN+rVV10 single point with density of states (24 atoms, 75 k-points, 324-point k-mesh for the density of states, spin-polarised): 5.1 min on 16 vCPUs (AMD EPYC)."]}}